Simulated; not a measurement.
{"formula": "Nb3Se5Cl7", "space_group": "P2_1/m", "property": "relaxed structure and ground state", "method": {"name": "PBE", "program": "dft", "in_general": "The crystal is relaxed with density functional theory in a plane-wave PAW code, using PBE, a GGA functional, with spin. DFT starts from a learned potential's guess (PET-MAD or PET-OMat) where that lies near the starting structure, and from the starting structure too where the guess goes far. A few collinear magnetic orders are tried wherever a moment survives, and the relaxation keeps the starting symmetry unless such an order lowers it. All this is at 0 K, for perfectly ordered crystals, without zero-point energy, spin–orbit coupling, a Hubbard U or long-range dispersion forces."}, "caution": "Some of these results are doubtful; see the notes after them.", "structure": {"cell": {"a": 9.138, "b": 12.645, "c": 8.575, "beta": 106.21}, "sites": [["Nb", "2e", 0.1052, 0.25, 0.0807], ["Nb", "4f", 0.4708, 0.1101, 0.4431], ["Se", "2e", 0.0561, 0.25, 0.8043], ["Se", "4f", 0.2549, 0.5318, 0.427], ["Se", "4f", 0.3797, 0.028, 0.684], ["Cl", "2e", 0.2532, 0.25, 0.4237], ["Cl", "2e", 0.5738, 0.25, 0.67], ["Cl", "2e", 0.6127, 0.25, 0.3244], ["Cl", "4f", 0.0479, 0.6162, 0.8664], ["Cl", "4f", 0.3203, 0.1156, 0.131]], "relaxed_in": "PBE", "starting_structure": "a measured one from the Crystallography Open Database", "before_relaxation": {"space_group": "P2_1/m", "cell": {"a": 7.599, "b": 12.675, "c": 8.051, "beta": 106.27}, "sites": [["Nb", "2e", 0.0939, 0.25, 0.0223], ["Nb", "4f", 0.4767, 0.11, 0.4392], ["Se", "2e", 0.0697, 0.25, 0.7369], ["Se", "4f", 0.213, 0.5303, 0.3756], ["Se", "4f", 0.315, 0.0265, 0.657], ["Cl", "2e", 0.2108, 0.25, 0.375], ["Cl", "2e", 0.5545, 0.25, 0.6819], ["Cl", "2e", 0.6762, 0.25, 0.3532], ["Cl", "4f", 0.1094, 0.6164, 0.9596], ["Cl", "4f", 0.354, 0.1182, 0.0983]]}}, "values": {"volume_Å3_per_atom": 31.72, "density_g_per_cm3": 3.22, "formation_energy_eV_per_atom": -1.044, "band_gap_eV": 1.08, "least_direct_gap_eV": 1.08, "magnetic_order": "none"}, "measured": ["Measured at an unlisted temperature: a = 7.599 Å, b = 12.675 Å, c = 8.051 Å and β = 106.27° (Rijnsdorp and Jellinek, Journal of Solid State Chemistry 28, 149, 1979; COD 1525157). The relaxed volume is 27.8% larger. In the measured cell, the relaxed fractional coordinates put the farthest atom 0.77 Å from its measured place."], "notes_on_the_results": {"notes": ["Relaxed Nb₃Se₅Cl₇: space group P2_1/m, 30 atoms in the primitive cell, 31.72 Å³ per atom, 3.22 g/cm³", "Neighbours: Nb1 has 1 Se at 2.29 Å and 5 Cl (2 at 2.32, 2 at 2.54 and 1 at 2.87 Å) [NbSeCl₅ octahedron, uneven bonds, angles 73 to 104°]. Nb2 has 4 Cl at 2.57 to 2.65 Å, 4 Se (1 at 2.63, 2 at 2.64 and 1 at 2.65 Å) and 1 Nb at 2.95 Å. Se1 has 1 Nb at 2.29 Å. Se2 and Se3 have 1 Se at 2.31 Å and 2 Nb at 2.63 to 2.65 Å. Cl1 has 3 Nb (2 at 2.63 and 1 at 2.87 Å). Cl2, Cl3 and Cl5 have 2 Nb at 2.54 to 2.65 Å (86 to 110° apart). Cl4 has 1 Nb at 2.32 Å.", "The strongest bonds, judged by their lengths, form chains, and the shortest contact between those is Cl–Cl at 3.97 Å.", "DFT ends in this structure from a learned potential's guess, which lay near the starting structure.", "Formation energy: −1.044 eV per atom, from bcc Nb (space group Im-3m), trigonal Se (space group P3_121) and Cl₂ molecules.", "Magnetism: no moments. No lower state came from starting with parallel or opposed spins.", "Band gap (PBE): 1.08 eV, direct, at the zone-boundary point k = (0.5, 0, −0.5). The conduction bands are as low at Γ, to within 0.01 eV. Here k is in the reciprocal axes of the conventional cell."], "on_the_method": {"caveats": ["Its layers, chains or molecules are all but unbound in this functional, so its volume probably depends on where the relaxation stopped."]}}, "run_times": {"this_calculation": ["PBE single point, 3 runs (30 atoms): from 16 s (8 k-points, light settings) to 38 s (8 k-points, spin-polarised, light settings) on 4 vCPUs, summing to 84 s.", "PBE relaxation, 3 runs (30 atoms): from 8 s (12 k-points, 2 steps) to 30 s (12 k-points, 16 steps) on 16 vCPUs (AMD EPYC), summing to 50 s.", "PBE single point with band energies, 2 runs (30 atoms, 12 k-points): 15 s (bands at 37 k-points) and 60 s (bands at 55 k-points) on 16 vCPUs.", "Together these used 39 vCPU-minutes."]}}